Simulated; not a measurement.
{"formula": "RbUO3Cl", "space_group": "P2_1/m", "property": "relaxed structure and formation energy", "method": {"name": "r²SCAN", "program": "dft", "known_error": "On compounds of Pa to Cm in our tests, with or without rVV10, it missed over 50 measured formation enthalpies by 0.07 to 0.08 eV per atom and 147 volumes by 2.2% on average."}, "notes": ["A learned potential took the relaxation's first steps, and DFT finished it. No distortion of lower symmetry was looked for, except any that an order of spins or orbitals brings, so the crystal may be unstable against one.", "The values with spin–orbit coupling rest on a further run, with no atom moved. All the others leave it out. With Pa to Cm we haven't tested the coupling's effect on the formation energy against measurement, and it can differ much between functionals and between programs.", "The hull is built from a list of measured and predicted phases of these elements, in the same method. Most of those were relaxed by a learned potential and then loosely by DFT, which in a few left the potential's cell as it was.", "In our tests the cohesive energies of Th to Cm missed by up to 1 eV per atom.", "A label such as O1 counts that element's sites, in the structure's order.", "The formation energy is relative to bcc Rb, α-U, O₂ molecules and Cl₂ molecules.", "Our list of phases has no other structure of this formula, so none was compared.", "Uranium has no stable isotope, so this crystal is radioactive.", "Where empty 5f levels set the gap, that in r²SCAN can be far narrower than a hybrid functional's, and we haven't tested it against measurement.", "With spin–orbit coupling a gap in r²SCAN is usually too narrow, so it needn't be nearer the real one than the gap without."], "structure": {"cell": {"a": 7.4, "b": 4.121, "c": 8.642, "beta": 104.7}, "sites": [["Rb", "2e", 0.1429, 0.25, 0.249], ["U", "2e", 0.3813, 0.25, 0.8252], ["O", "2e", 0.1594, 0.25, 0.8821], ["O", "2e", 0.5517, 0.25, 0.0845], ["O", "2e", 0.5918, 0.25, 0.7542], ["Cl", "2e", 0.78, 0.25, 0.4196]], "relaxed_in": "r²SCAN", "before_relaxation": {"source": "a measured one from the Crystallography Open Database", "space_group": "P2_1/m", "cell": {"a": 7.36, "b": 4.113, "c": 8.556, "beta": 104.6}, "sites": [["Rb", "2e", 0.1458, 0.25, 0.2496], ["U", "2e", 0.3798, 0.25, 0.8247], ["O", "2e", 0.1592, 0.25, 0.8816], ["O", "2e", 0.5511, 0.25, 0.0847], ["O", "2e", 0.5904, 0.25, 0.749], ["Cl", "2e", 0.7825, 0.25, 0.4221]]}}, "values": {"formation_energy_eV_per_atom": -2.926, "energy_above_hull_meV_per_atom": 0, "cohesive_energy_eV_per_atom": 5.6, "band_gap_eV": 2.1, "gap_is_direct": true, "least_direct_gap_eV": 2.1, "density_g_per_cm3": 5.3, "volume_Å3_per_atom": 21.24, "magnetic_order": "none", "formation_energy_with_spin_orbit_eV_per_atom": -2.948, "band_gap_with_spin_orbit_eV": 1.66, "least_direct_gap_with_spin_orbit_eV": 1.66, "dimensions_of_bonding": 3, "is_polar": false, "nearest_neighbours_Å": {"U–O": 1.81, "Rb–O": 2.85, "O–Cl": 2.96}, "neighbours": {"Rb": "5 O (2 at 2.85, 2 at 3.04 and 1 at 3.20 Å) and 3 Cl (1 at 3.38 and 2 at 3.46 Å) [1 more O at 3.65 Å]", "U": "5 O (2 at 1.81 to 1.83 and 3 at 2.21 to 2.28 Å, the nearest two 176° apart) and 2 Cl at 2.98 Å [distorted UO₅Cl₂ pentagonal bipyramid]", "O1": "1 U at 1.83 Å and 3 Rb (2 at 3.04 and 1 at 3.20 Å)", "O2": "3 U (2 at 2.21 and 1 at 2.28 Å)", "O3": "1 U at 1.81 Å and 2 Rb at 2.85 Å", "Cl": "1 O at 2.96 Å, 2 U at 2.98 Å and 3 Rb (1 at 3.38 and 2 at 3.46 Å)"}, "shortest_distances_of_other_pairs_Å": {"U–U": 3.71}, "lowest_mixture_of_other_formulas": [{"formula": "Rb4U5O16Cl2", "space_group": "P2_1/c", "share_of_atoms": 0.75, "formation_energy_eV_per_atom": -3.037}, {"formula": "Rb2UO2Cl4", "space_group": "C2/m", "share_of_atoms": 0.25, "formation_energy_eV_per_atom": -2.519, "structure_is_by_analogy": true}], "energy_above_that_mixture_meV_per_atom": -18}, "measured": ["Measured at an unlisted temperature: a = 7.360 Å, b = 4.113 Å, c = 8.556 Å and β = 104.60° (Read et al., CrystEngComm, 2014; COD 7217419). The relaxed volume is 1.7% larger. In the measured cell, the relaxed fractional coordinates put every atom within 0.05 Å of its measured place.", "Measured: volume 20.88 Å³/atom (296 K, diffraction)."], "notes_on_the_results": {"notes": ["Through its 5 O and 2 Cl, U shares edges with 4 U. That count leaves out Rb.", "The relaxed crystal is itself among the listed phases, and the Materials Project or the COD lists a sample in its space group.", "No moments survive from a start with parallel spins.", "The band gap is direct, at the zone-boundary point k = (0, 0, 0.5). The conduction bands are as low at the zone-boundary point k = (0.5, 0, −0.5), to within 0.01 eV. Here k is in the reciprocal axes of the conventional cell."]}, "run_times": {"relaxation_and_ground_state": ["r²SCAN single point, 3 runs (12 atoms): from 9 s (24 k-points) to 37 s (150 k-points) on 4 vCPUs (AMD EPYC), summing to 68 s.", "r²SCAN relaxation (12 atoms, 36 k-points, 7 steps): 39 s on 4 vCPUs (AMD EPYC).", "r²SCAN single point with band energies (12 atoms, 36 k-points, bands at 98 k-points): 8 s on 16 vCPUs (AMD EPYC).", "r²SCAN single point with band energies (12 atoms, 36 k-points, bands at 21 k-points): 13 s on 4 vCPUs (AMD EPYC).", "r²SCAN+SOC single point with band energies, 2 runs (12 atoms, 24 k-points): 35 s (bands at 13 k-points) and 3.0 min (with a search for the band edges over many further k-points) on 16 vCPUs (AMD EPYC).", "Together these used 67 vCPU-minutes."]}}